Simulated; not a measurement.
{"material": "amorphous SiO₂/largely crystalline HfO₂ with an oxide layer of 50% La and 50% Mo", "family": "dipole layers between amorphous silica and largely crystalline hafnia", "design": {"dopant": "La", "codopant": "Mo", "share": 50}, "added_cations_1e14_per_cm2": {"La": 3.63, "Mo": 3.63}, "method": "Learned potentials made this structure. NEP89 quenched the two films, and PET-MAD relaxed them, and then, with every mass set to 25 u, melted the middle of the stack at 5000 K, held it at 3200 K for 4.5 ps, cooled it to 1400 K in 9 ps and then to 100 K, and relaxed it. r²SCAN at 500 eV (PAW, Γ point, dipole correction) then relaxed it for up to 12 steps, towards 0.12 eV/Å. Atoms tagged 0 stayed where the potentials put them, and those tagged 2 moved as one body. The undoped stacks' and crystalline oxides' values were calculated beforehand in the DFT code, with the same PAW files. A threshold shift is the vacuum step of a blank, which is the same stack with a layer of HfO₂, less this stack's.", "check_against_measurements": "This method missed its check: for six elements, differences between mean shifts were 0.32 V off, where 0.25 was allowed and predicting no change gives 0.44. That supports a large change's direction, and not its size. The other quantities are unchecked. No measured shift was compared for Mo.", "limits": "There is no silicon channel, gate metal or fixed charge, and the layer was put at the interface by hand. The potentials have no explicit long-range electrostatics. PET-MAD's energies favour large dipoles more than r²SCAN's do, so it probably exaggerates differences between layers. The slab's free faces can set its gap. The melt's height is fixed by an assumed volume for each oxide, which the added thickness mostly repeats.", "note": "This is one small glass. Its step scatters from glass to glass by 0.6 to 1.2 V, depending on the layer, so only the mean of many is a prediction. A state's shares are as the DFT code divides it among the atoms, and another division would give other shares.", "zero_of_the_shifts": "The blank only adds HfO₂ to HfO₂, which should shift nothing, yet its vacuum step lies 0.26 ± 0.05 V from that of the stack with no layer, for an unknown cause. So the zero of these shifts is unsure by about that much, and those from the blank were mostly more negative than the measured ones.", "threshold_shift_of_all_cells_V": {"mean": -0.446, "standard_error": 0.066, "cells": 127, "mean_from_the_stack_with_no_layer": -0.179}, "r2SCAN": {"vacuum_step_hafnia_less_silica_eV": -1.888, "slab_gap_eV": 2.342, "highest_filled_state_shares": {"Si": 0.03, "O": 0.95, "Hf": 0.0, "Mo": 0.0, "La": 0.02}, "lowest_empty_state_shares": {"Si": 0.0, "O": 0.37, "Hf": 0.03, "Mo": 0.58, "La": 0.02}, "threshold_shift_V": 0.38, "largest_force_left_eV_per_angstrom": 0.071, "dopants": {"La": {"effective_coordination_number": 5.52, "oxygen_bond_angstrom": 2.429, "share_of_its_oxygens_on_Si": 0.4, "share_of_its_oxygens_on_Hf": 0.52}, "Mo": {"effective_coordination_number": 4.01, "oxygen_bond_angstrom": 1.792, "share_of_its_oxygens_on_Si": 0.12, "share_of_its_oxygens_on_Hf": 0.41}}, "Si_O_Si_bridges": 45, "oxygens_on_one_Si": 7, "O_O_bonds": 0}, "structure_from_the_learned_potentials": {"cell_angstrom": [10.5, 10.5, 30.0], "elements": "Si O O O O O O Si O Si O O Si O Si Si O O O O O O O Si O Si Si Si O Si O O Si O Si O O O Si Si O O O O O O Si Si O O O O O O Si Si O O O O O Si Si O O O O Si O Si O Si O Hf Hf O Hf Hf Hf O O Hf Hf O O Hf Hf O Hf O O O O O O O Hf O Hf Hf O O O Hf O O O O O O Hf O O Hf O O O Hf O O O Hf O O O Hf O Hf O O O O O O O Hf Hf O Hf Hf O O O O O O O O O Mo Mo La O O Mo O O La O La O O La Mo O O O O O O", "tags": "00010101010100010110011010101001110000010110100111100011001011001011111012222121222122121121212221111221221122111111122222211221112121211221211111111111111111111111111111", "positions_angstrom": [[4.192, 7.309, 6.156], [10.113, 2.678, 6.832], [5.676, 0.878, 5.034], [7.822, 1.929, 11.115], [7.445, 2.252, 6.539], [4.336, 6.519, 12.011], [2.158, 2.069, 6.31], [5.202, 7.891, 11.926], [2.629, 6.923, 5.928], [2.964, 9.327, 13.632], [1.363, 6.406, 8.256], [2.467, 5.313, 10.484], [7.486, 5.762, 8.49], [6.693, 7.176, 8.377], [5.198, 10.013, 5.853], [8.186, 9.493, 10.28], [8.448, 8.192, 6.289], [7.755, 4.917, 9.829], [1.167, 7.514, 10.857], [10.499, 6.681, 5.889], [5.989, 3.708, 5.166], [2.451, 2.436, 10.952], [1.646, 8.369, 13.325], [3.377, 1.341, 7.106], [0.983, 5.782, 12.907], [1.363, 6.176, 6.629], [9.301, 1.674, 10.251], [5.959, 2.256, 5.916], [6.69, 5.118, 16.064], [1.162, 3.162, 6.992], [6.44, 9.789, 6.874], [8.557, 5.596, 12.075], [1.233, 6.208, 9.85], [9.326, 10.48, 10.956], [8.837, 1.728, 7.137], [5.156, 6.067, 5.796], [8.263, 9.516, 8.692], [6.666, 4.734, 7.536], [5.213, 7.354, 8.994], [9.064, 4.743, 10.758], [4.788, 8.552, 5.25], [7.49, 0.586, 13.423], [4.838, 5.839, 9.542], [4.737, 2.256, 7.016], [6.834, 10.038, 11.051], [1.644, 3.34, 8.548], [6.424, 5.077, 5.942], [6.874, 0.93, 11.917], [5.195, 1.093, 14.8], [4.306, 8.958, 12.764], [9.715, 3.264, 10.961], [8.926, 6.031, 7.807], [8.643, 1.626, 8.744], [3.774, 10.405, 6.522], [4.756, 2.905, 12.696], [8.275, 7.197, 12.063], [4.245, 7.67, 7.754], [7.83, 5.786, 5.442], [5.173, 8.272, 10.319], [1.404, 4.589, 6.306], [9.684, 7.82, 12.725], [0.777, 7.274, 12.454], [8.938, 6.659, 6.296], [8.978, 0.225, 6.524], [2.27, 0.295, 13.394], [2.813, 1.052, 8.603], [10.335, 5.486, 10.12], [1.857, 2.025, 9.54], [0.397, 1.384, 9.823], [4.05, 5.395, 10.875], [8.348, 7.908, 10.609], [8.029, 9.513, 7.082], [7.792, 9.47, 21.264], [9.545, 1.534, 24.54], [4.297, 9.367, 23.438], [0.798, 7.928, 24.963], [6.046, 1.532, 24.54], [0.854, 0.017, 17.956], [9.545, 6.783, 24.538], [5.142, 1.712, 19.552], [2.547, 8.25, 23.146], [7.794, 9.37, 23.442], [2.546, 6.78, 24.535], [1.538, 6.941, 20.456], [0.792, 5.487, 24.905], [0.796, 4.116, 23.437], [9.541, 5.482, 20.814], [7.791, 5.49, 24.912], [0.721, 3.115, 19.312], [0.792, 9.576, 21.297], [7.797, 2.682, 24.966], [7.753, 1.384, 20.496], [6.046, 3.002, 23.15], [2.036, 1.573, 18.81], [7.797, 7.931, 24.966], [4.295, 7.928, 24.964], [7.794, 4.12, 23.44], [10.096, 6.322, 15.635], [8.037, 8.532, 19.435], [6.427, 6.202, 17.808], [9.568, 9.984, 19.026], [2.546, 3.0, 23.145], [4.294, 2.679, 24.964], [2.931, 1.244, 15.149], [7.791, 0.241, 24.914], [9.534, 0.281, 22.955], [3.752, 1.052, 16.995], [4.858, 7.076, 17.337], [0.798, 2.678, 24.964], [2.541, 0.276, 22.953], [2.672, 5.364, 20.796], [7.743, 4.624, 21.236], [4.138, 6.771, 20.677], [3.782, 2.504, 18.374], [6.714, 6.983, 19.68], [6.672, 9.83, 16.15], [3.462, 2.781, 13.694], [0.796, 9.366, 23.438], [9.544, 8.255, 23.15], [6.041, 0.28, 22.954], [0.792, 0.238, 24.907], [4.296, 4.118, 23.437], [2.542, 5.526, 22.953], [0.026, 1.929, 20.642], [4.304, 9.58, 21.255], [6.046, 6.78, 24.539], [6.04, 5.529, 22.952], [5.819, 5.556, 20.847], [9.572, 4.342, 19.127], [0.407, 8.528, 17.201], [4.296, 0.237, 24.91], [6.73, 7.57, 12.545], [6.047, 8.253, 23.151], [1.092, 0.407, 16.011], [9.533, 5.53, 22.953], [5.964, 0.228, 20.695], [9.546, 0.323, 20.915], [9.545, 3.004, 23.15], [2.546, 1.531, 24.537], [2.491, 8.657, 20.647], [4.295, 5.486, 24.909], [3.402, 9.516, 15.186], [4.355, 4.238, 21.333], [0.796, 4.396, 21.208], [6.305, 9.657, 19.056], [4.514, 4.014, 11.546], [6.859, 2.086, 16.62], [5.997, 4.581, 18.963], [5.879, 3.551, 13.77], [9.574, 7.765, 16.327], [10.321, 2.345, 15.766], [4.468, 9.288, 17.36], [9.316, 7.273, 20.217], [9.109, 8.855, 15.048], [5.235, 4.41, 15.288], [1.622, 2.835, 15.76], [2.567, 4.08, 19.151], [1.391, 3.59, 12.533], [4.258, 5.66, 14.752], [10.094, 10.392, 13.514], [4.361, 3.598, 16.625], [8.088, 7.513, 17.492], [7.702, 2.834, 18.78], [6.863, 0.841, 15.339], [5.387, 1.562, 12.079], [8.96, 1.019, 15.493], [10.242, 1.949, 17.794], [2.413, 9.397, 18.805], [9.4, 3.739, 16.034], [0.007, 2.16, 13.855]]}, "structure_after_r2SCAN": {"cell_angstrom": [10.5, 10.5, 30.0], "elements": "Si O O O O O O Si O Si O O Si O Si Si O O O O O O O Si O Si Si Si O Si O O Si O Si O O O Si Si O O O O O O Si Si O O O O O O Si Si O O O O O Si Si O O O O Si O Si O Si O Hf Hf O Hf Hf Hf O O Hf Hf O O Hf Hf O Hf O O O O O O O Hf O Hf Hf O O O Hf O O O O O O Hf O O Hf O O O Hf O O O Hf O O O Hf O Hf O O O O O O O Hf Hf O Hf Hf O O O O O O O O O Mo Mo La O O Mo O O La O La O O La Mo O O O O O O", "tags": "00010101010100010110011010101001110000010110100111100011001011001011111012222121222122121121212221111221221122111111122222211221112121211221211111111111111111111111111111", "positions_angstrom": [[4.192, 7.309, 6.156], [10.113, 2.678, 6.832], [5.676, 0.878, 5.034], [7.838, 1.913, 11.101], [7.445, 2.252, 6.539], [4.4, 6.459, 11.99], [2.158, 2.069, 6.31], [5.243, 7.845, 11.918], [2.629, 6.923, 5.928], [3.01, 9.32, 13.579], [1.363, 6.406, 8.256], [2.481, 5.312, 10.476], [7.486, 5.762, 8.49], [6.693, 7.176, 8.377], [5.198, 10.013, 5.853], [8.216, 9.469, 10.271], [8.448, 8.192, 6.289], [7.759, 4.929, 9.836], [1.192, 7.525, 10.826], [10.499, 6.681, 5.889], [5.989, 3.708, 5.166], [2.461, 2.436, 10.939], [1.664, 8.403, 13.283], [3.377, 1.341, 7.106], [1.033, 5.811, 12.885], [1.363, 6.176, 6.629], [9.309, 1.672, 10.242], [5.959, 2.256, 5.916], [6.727, 5.11, 15.896], [1.162, 3.162, 6.992], [6.44, 9.789, 6.874], [8.585, 5.577, 12.083], [1.245, 6.206, 9.845], [9.348, 10.461, 10.946], [8.837, 1.728, 7.137], [5.156, 6.067, 5.796], [8.263, 9.516, 8.692], [6.666, 4.734, 7.536], [5.213, 7.354, 8.994], [9.074, 4.733, 10.755], [4.788, 8.552, 5.25], [7.516, 0.552, 13.367], [4.845, 5.829, 9.503], [4.737, 2.256, 7.016], [6.856, 10.007, 11.019], [1.644, 3.34, 8.548], [6.424, 5.077, 5.942], [6.886, 0.898, 11.872], [5.248, 1.073, 14.732], [4.355, 8.908, 12.755], [9.722, 3.255, 10.952], [8.926, 6.031, 7.807], [8.643, 1.626, 8.744], [3.774, 10.405, 6.522], [4.8, 2.879, 12.609], [8.311, 7.179, 12.047], [4.245, 7.67, 7.754], [7.83, 5.786, 5.442], [5.178, 8.255, 10.324], [1.404, 4.589, 6.306], [9.719, 7.813, 12.686], [0.81, 7.292, 12.421], [8.938, 6.659, 6.296], [8.978, 0.225, 6.524], [2.375, 0.303, 13.314], [2.813, 1.052, 8.603], [10.352, 5.48, 10.133], [1.86, 2.021, 9.533], [0.403, 1.38, 9.82], [4.071, 5.371, 10.833], [8.379, 7.882, 10.59], [8.029, 9.513, 7.082], [7.856, 9.473, 21.109], [9.601, 1.567, 24.374], [4.354, 9.401, 23.273], [0.855, 7.962, 24.798], [6.102, 1.566, 24.375], [0.921, 0.015, 17.833], [9.601, 6.817, 24.373], [5.21, 1.723, 19.424], [2.603, 8.284, 22.981], [7.851, 9.404, 23.277], [2.603, 6.813, 24.37], [1.588, 6.962, 20.266], [0.849, 5.521, 24.74], [0.852, 4.15, 23.272], [9.596, 5.487, 20.653], [7.847, 5.523, 24.747], [0.779, 3.13, 19.159], [0.854, 9.593, 21.14], [7.854, 2.716, 24.8], [7.814, 1.386, 20.374], [6.103, 3.036, 22.985], [2.088, 1.597, 18.68], [7.854, 7.965, 24.801], [4.352, 7.962, 24.799], [7.851, 4.153, 23.275], [10.282, 6.285, 15.58], [8.089, 8.53, 19.282], [6.517, 6.196, 17.633], [9.623, 9.985, 18.871], [2.603, 3.034, 22.98], [4.35, 2.712, 24.799], [2.969, 1.252, 15.074], [7.848, 0.274, 24.749], [9.59, 0.314, 22.79], [3.791, 1.049, 16.906], [4.96, 7.076, 17.18], [0.855, 2.712, 24.798], [2.598, 0.309, 22.788], [2.721, 5.394, 20.625], [7.799, 4.635, 21.075], [4.191, 6.803, 20.528], [3.843, 2.523, 18.255], [6.76, 6.994, 19.515], [6.741, 9.763, 16.024], [3.534, 2.804, 13.647], [0.853, 9.4, 23.272], [9.601, 8.288, 22.985], [6.098, 0.313, 22.789], [0.849, 0.271, 24.742], [4.352, 4.151, 23.272], [2.599, 5.559, 22.788], [0.078, 1.939, 20.489], [4.369, 9.599, 21.108], [6.103, 6.814, 24.374], [6.096, 5.562, 22.787], [5.872, 5.582, 20.677], [9.636, 4.367, 18.96], [0.553, 8.504, 17.13], [4.353, 0.271, 24.745], [6.772, 7.558, 12.538], [6.104, 8.287, 22.986], [1.126, 0.396, 15.894], [9.59, 5.563, 22.788], [6.027, 0.239, 20.544], [9.61, 0.328, 20.756], [9.602, 3.038, 22.985], [2.603, 1.564, 24.372], [2.557, 8.668, 20.506], [4.352, 5.52, 24.744], [3.422, 9.506, 15.135], [4.406, 4.269, 21.168], [0.861, 4.41, 21.048], [6.368, 9.665, 18.912], [4.544, 3.968, 11.447], [6.921, 2.024, 16.566], [6.05, 4.597, 18.802], [5.956, 3.532, 13.631], [9.729, 7.722, 16.261], [10.349, 2.337, 15.669], [4.538, 9.287, 17.245], [9.352, 7.284, 20.107], [9.242, 8.817, 15.0], [5.272, 4.378, 15.147], [1.658, 2.832, 15.69], [2.619, 4.107, 18.99], [1.427, 3.622, 12.512], [4.271, 5.621, 14.645], [10.161, 10.377, 13.44], [4.427, 3.56, 16.504], [8.207, 7.463, 17.376], [7.745, 2.847, 18.673], [6.914, 0.8, 15.259], [5.392, 1.513, 12.011], [9.015, 0.996, 15.388], [10.286, 1.942, 17.672], [2.506, 9.434, 18.687], [9.412, 3.724, 15.896], [0.079, 2.13, 13.763]]}, "run_times": ["melt and quench of 2 cells with the learned potential PET-MAD, 64 runs (170 atoms): 2,538 to 6,444 s each on 4 vCPUs (AMD EPYC, Intel Xeon).", "r²SCAN relaxation, 128 runs (170 atoms): 143 to 1,009 s each on 16 vCPUs (AMD EPYC, Intel Xeon).", "HSE06 single point, 4 runs (170 atoms): 505 to 1,265 s each on 16 vCPUs (AMD EPYC, Intel Xeon)."]}